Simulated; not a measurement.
{"formula": "Ba2Nb2O7", "space_group": "Cmc2_1", "property": "point defect", "of": {"defect": "C on O's site", "site": ["O", "4a", 0, 0.403, 0.2788]}, "method": {"name": "r²SCAN supercell at one k-point, searched from several starting structures in PBEsol, relaxed in VASP, given its energies by single points in our DFT code, corrected for its size, and set against HSE06's band edges", "program": "VASP 6.6.1 for the supercells' structures, with our DFT code for their energies, our DFT code for the band edges and the permittivity, and pydefect 0.10.1 for the correction", "known_error": "Twenty-four acceptors' levels were 0.26 eV from measured ones on average, and mostly too deep; formation energies were 0.5 eV off for Schottky and Frenkel pairs, nearly all in halides, and a like calculation of neutral oxygen vacancies was 0.8 eV off. All those tests but the oxygen vacancies' had VASP's energies for the supercells, and not our DFT code's. The cells weren't relaxed again in our DFT code, which would usually change the energies only slightly. A capture's relaxation and emission peak are more sensitive to that."}, "notes": ["No charge more positive than +4 was calculated, though it may reach one, so a level may be missing, and the formation energy too high. Only the nearest neighbours are listed, so longer bonds may be left out. In such a compound of Nb, HSE06's gap may be too wide as well as too narrow, and the levels' depths err with it. The edges' error also passes into the formation energies of charged states, and of those with a shallow or localised carrier.", "The remaining notes are on the crystal's structure and ground state.", "In a wide-gap oxide of Ti, V, Nb, Ta, Mo or W, the gap in r²SCAN is typically 0 to 15% below the measured edge of absorption, by our tests."], "structure": {"cell": {"a": 4.018, "b": 27.277, "c": 6.019}, "sites": [["Ba", "4a", 0, 0.0514, 0], ["Ba", "4a", 0, 0.2008, 0.4276], ["Nb", "4a", 0, 0.3364, 0.451], ["Nb", "4a", 0, 0.4389, 0.9934], ["O", "4a", 0, 0.0531, 0.5242], ["O", "4a", 0, 0.1527, 0.9833], ["O", "4a", 0, 0.2873, 0.6632], ["O", "4a", 0, 0.2968, 0.2116], ["O", "4a", 0, 0.3906, 0.7828], ["O", "4a", 0, 0.403, 0.2788], ["O", "4a", 0, 0.4941, 0.7899]], "relaxed_in": "r²SCAN", "starting_structure": "a guess, made by putting other elements into another crystal's structure, and relaxing or resizing it with learned potentials"}, "values": {"host_band_gap_eV": 4.26, "stable_charges": [4, 3, 2, -2], "further_charges_may_be_stable": true, "transition_levels": [{"charges": "+4/+3", "above_valence_band_eV": null, "below_conduction_band_eV": null}, {"charges": "+3/+2", "above_valence_band_eV": 2.63, "below_conduction_band_eV": 1.63}, {"charges": "+2/-2", "above_valence_band_eV": 2.84, "below_conduction_band_eV": 1.42}], "formation_energy_with_fermi_level_at_valence_band_top_eV": {"+4": null, "+3": -3.78, "+2": null, "+1": 1.88, "0": 4.85, "-1": 7.59, "-2": 10.21}, "formation_energy_with_fermi_level_in_mid_gap_eV": 2.6, "growth_for_these_energies": {"favours_the_defect": "most", "chemical_potentials_from_elements_at_0_K_eV": {"C": 0.0, "O": -3.71}, "in_equilibrium_with": ["the phases into which the crystal would decompose, in its place", "elemental C", "solid BaNb₂O₆ from the Materials Project", "solid Ba₅Nb₄O₁₅ from the Materials Project", "solid Nb₆C₅ from the Materials Project"]}, "unpaired_electrons": {"+4": 0, "+3": 1, "+2": null, "-2": 0}}, "ground_state": {"method": "r²SCAN", "program": "our DFT code", "energy_above_hull_meV_per_atom": 10, "magnetic_order": "none"}, "notes_on_the_results": {"notes": ["Charges from +4 to −2 were calculated, in a supercell of 88 atoms whose images lie 10.0 Å apart. There, at one mean-value k-point, away from Γ, VASP relaxed 27 defect structures with PBEsol, and then, with r²SCAN, the best at each charge that the defect held. A relaxation stops, often at its first step in the second functional, once it is predicted to gain under 4 meV more in the first or 8 meV in the second, and that gain is counted. One that runs out of steps may have up to 50 meV left. The size correction (after Kumagai and Oba) uses a static permittivity of 25 to 195 by axis. Of three sites it is on the one that is lowest at a charge of −2, by 0.04 and 1.41 eV in PBEsol. Its other charges were started only there, and on another site its levels may differ. Of the seven sites that O has, only three were calculated.", "Aligned by the mean electrostatic potential, HSE06's valence-band top lies 0.73 eV below r²SCAN's, and its conduction-band bottom 0.30 eV above r²SCAN's, whose gap is 3.23 eV with the supercell's settings. Unless it is said below, a deep level stays put while those edges move, so its depth changes by that edge's shift.", "The formation energies and levels are from single points in our DFT code with r²SCAN, at the same k-point, on the structures that VASP relaxed: the perfect cell's and the defect's at charges of +4, +3, +2, +1, 0, −1 and −2. The elements' energies are our DFT code's too, as the chemical potentials are. The structures, the spins, the orbitals that decide which states count and the relaxation that follows a capture are VASP's. So are r²SCAN's own gap and band edges above, and the energy by which the perfect crystal traps a carrier, which therefore compares only roughly with the energies here.", "The level (+2/−2) takes more than one electron at once (negative U), and there the charge +1 lies 0.20 eV higher, 0 lies 0.32 eV higher and −1 lies 0.22 eV higher.", "At a charge of −2, it has 2 Nb at 1.87 to 2.13 Å and 2 Ba at 2.86 Å, where O had 2 Nb at 1.98 to 2.09 Å and 2 Ba at 2.71 Å, and lies 0.3 Å off the site. At a charge of +2, it has 1 O at 1.30 Å, 1 Nb at 2.11 Å and 2 Ba at 2.69 Å, where O had 2 Nb at 1.98 to 2.09 Å and 2 Ba at 2.71 Å (of which 1 Nb is now 3.07 Å away), and lies 1.2 Å off the site, and one O atom has moved 1.2 Å towards the defect's site. At a charge of +3, with one unpaired electron and 63% of the atoms' spin on one C and one Nb, it has 1 O at 1.22 Å and 2 Ba at 2.70 Å, where O had 2 Nb at 1.98 to 2.09 Å and 2 Ba at 2.71 Å (of which 2 Nb are now 2.25 to 3.31 Å away), and lies 1.6 Å off the site, and one O atom has moved 1.8 Å towards the defect's site. At a charge of +4, it has 1 O at 1.16 Å and 2 Ba at 2.75 Å, where O had 2 Nb at 1.98 to 2.09 Å and 2 Ba at 2.71 Å (of which 2 Nb are now 2.48 to 3.62 Å away), and lies 1.9 Å off the site, and one O atom has moved 2.0 Å towards the defect's site.", "These energies put the crystal 10 meV per atom above its competing phases of other formulas, which is within the functional's error, so it is taken as level with them, which narrows the chemical potentials' range or fixes them.", "O₂ is taken as no richer than at 1000 K and 1 bar, and all else is at 0 K. With the Fermi level near enough to the valence-band top its energy is below zero, so it would form until it had pushed the Fermi level back.", "At one or more charges, the potentials at the distant atoms, on which the correction for the supercell's size is aligned, disagree among themselves. So that correction is unusually uncertain there, and the values that it's likeliest to spoil aren't given.", "With two or more holes, this defect may have a lower structure than the search found, since the atoms around it can then bond or move in more ways than were tried. So the values that this is likeliest to change aren't given, and the others are for the structures that were found."]}, "run_times": {"this_property": ["Our DFT code, r²SCAN single point (22 atoms, 40 k-points): 19 s on 4 vCPUs (AMD EPYC).", "Our DFT code, HSE06 single point (22 atoms, 36 k-points): 82 s on 16 vCPUs (AMD EPYC).", "Our DFT code, r²SCAN single point with band energies (22 atoms, 100 k-points, bands at 4 k-points): 35 s on 4 vCPUs (AMD EPYC).", "Our DFT code, r²SCAN DFPT Γ-point phonons, permittivity and Born charges with their ground state (22 atoms, 40 k-points, further k-points of its own for the field's response): 1.8 min on 16 vCPUs (AMD EPYC).", "Our DFT code, r²SCAN DFPT Γ-point phonons with their ground state (22 atoms, 120 k-points): 3.3 min on 16 vCPUs (AMD EPYC).", "pydefect, finite-size charge corrections, 30 runs: 2 to 4 s each on 4 vCPUs, summing to 86 s.", "Our DFT code, r²SCAN single point, 8 runs (88 atoms, 1 k-point): from 57 s (charged cell) to 2.8 min (spin-polarised) on 4 vCPUs (Intel Xeon), summing to 14 min.", "Its runs, timed or not, include those on the perfect crystal, and any on an element, but not those behind its hull of competing phases."]}}